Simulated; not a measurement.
{"material": "amorphous Hf₀.₈P₀.₂O₂.₁ on GaN", "family": "amorphous insulators on GaN and silicon carbide", "design": {"channel": "GaN", "host": "Hf", "guest": "P", "share": 0.2, "nitrogen": 0}, "what": "band alignment of amorphous Hf₀.₈P₀.₂O₂.₁ on GaN(0001)", "method": "The line-up is the mean of 10 stacks in r²SCAN, and the insulator's edges are the median of 6 vibrating cells in dielectric-dependent PBE0. All were quenched with the learned potential PET-MAD. The channel's edges are HSE06's, with spin–orbit coupling. The code is our DFT code, but for the channel's lattice and spin–orbit shift and the permittivity, which are VASP's. The interfaces are abrupt, with no interlayer. A stack has a gap if r²SCAN gives it over 0.3 eV at its one k-point. The others are averaged in, and the barriers are unsound if they are the majority. The optical permittivity is from r²SCAN in VASP.", "check_against_measurements": {"summary": "Barriers for holes were compared with 18 photoemission values from three groups, mostly of simple oxides on GaN. A change of insulator within one group's values was 0.63 eV off, against 1.03 eV for predicting no change, but among the metal oxides alone it was hardly better than predicting no change. Barriers for electrons failed the same check (1.6 eV off, no better than no change), and oxynitrides, the interface's own dipole and the other properties are unchecked.", "properties": {"barrier for holes": {"bar": "missed, with an error in a change of 0.63 eV, where 0.5 was allowed and predicting no change gives 1.03", "least_change_taken_as_resolved": "0.65 eV"}}, "failed": {"barrier for electrons": "an error in a change of 1.63 eV, against a bar of 0.50 and 1.60 for predicting no change"}}, "known_limit": "Against 12 measured cases on GaN and SiC, ten of this method's conduction edges were within about 0.8 eV, as often high as low. MgO's was about 3 eV too low, and that of an oxide of Al and Ti 1.5 eV too high. So a change in the barrier for electrons between insulators was no better than predicting none.", "caveats": ["By our own rule, a cell is partly crystallised if its cations' strongest Bragg peak is over half a perfect crystal's. Glassy ones have 0.15 to 0.4 of it, and some lie between.", "The hybrid's gaps of these glasses can miss those of real films by about 2 eV either way. Silica's is 9.9 eV against a measured 8.9 (Afanas'ev and Stesmans, 2000), and MgO's barriers on GaN are 2.3 eV for holes and 0.1 for electrons, against a measured 1.2 and 2.8 (Supardan and colleagues, 2019)."], "against_photoemission": "This very pair wasn't compared. In the check's HfO₂ on GaN, the barrier for holes is 0.31 eV above the median of 2 series of measurements (whose values span 1.3 eV). This design may miss by another amount.", "percent_of_stacks_with_a_gap": 100.0, "channel_gap_ev": 3.154, "values": {"electron_barrier_ev": 2.535, "hole_barrier_ev": 1.268, "insulator_gap_ev": 6.957, "density_g_cm3": 6.86, "optical_permittivity": 3.369}, "standard_errors_of_sampling": {"electron_barrier_ev": 0.151, "hole_barrier_ev": 0.163, "insulator_gap_ev": 0.119, "density_g_cm3": 0.131, "optical_permittivity": 0.061}, "partly_crystallised_but_counted_with_the_rest": {"stacks": "0 of 10", "cells_of_the_glass": "0 of 6"}, "definitions": "The barrier for holes is the channel's valence edge less the insulator's, and that for electrons is the insulator's conduction edge less the channel's. By our own rule, the glass's valence edge passes over one filled level for every 20 anions, which in oxides usually puts it 0.2 to 0.7 eV under the highest, and with nitrogen can put it further. Its conduction edge passes over up to as many empty levels that are spread over fewer than ten atoms.", "run_times": ["r²SCAN and HSE06 on the channel's crystal in our DFT code (4 atoms): 11 s on 16 vCPUs (Intel Xeon).", "melt, quench and vibrations of the glass with PET-MAD, 6 runs (93 atoms): 1,009 to 1,897 s each on 4 vCPUs (AMD EPYC, Intel Xeon).", "r²SCAN relaxation of the glass in our DFT code, 6 runs (93 atoms): 113 to 845 s each on 16 vCPUs (AMD EPYC).", "levels of the glass in our DFT code, once with HSE06 and twice with dielectric-dependent PBE0, 6 runs (93 atoms): 370 to 1,429 s each on 16 vCPUs (AMD EPYC, Intel Xeon).", "melt and quench of the insulator on the channel with PET-MAD, 10 runs (270 atoms): 694 to 1,457 s each on 16 vCPUs (AMD EPYC, Intel Xeon).", "r²SCAN relaxation of the stack in our DFT code, 10 runs (360 atoms): 513 to 949 s each on 16 vCPUs (Intel Xeon)."]}